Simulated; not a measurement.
{"material": "amorphous In₈Ga₅Te₈₇", "nominal_atomic_percent": {"Ga": 5.0, "In": 8.0, "Te": 87.0}, "how_its_cells_were_made": "A learned potential (a NEP) cooled 6 melts of about 100 atoms (starting temperature 1200 K) at 0.7 K/ps, under 0.3 GPa, and another, PET-MAD, annealed them. VASP, in r²SCAN+rVV10 without spin, then relaxed each glass's atoms and volume at 0 K. The melts were cooled under a load, which was chosen to bring six trial glasses near their measured densities. So fast a quench leaves more disorder than a real glass has, and the composition may really crystallise or unmix.", "cell": "Number 4 of 6. One cell's values scatter about the glass's.", "atoms_in_the_cell": {"Ga": 5, "In": 7, "Te": 85}, "structure": {"method": "A learned potential's quench, last relaxed in r²SCAN+rVV10 by our DFT code.", "cubic_cell_side_angstrom": 15.034, "positions_angstrom": {"Ga": [[0.53, 5.28, 1.12], [2.0, 6.51, 9.27], [11.86, 13.04, 14.16], [14.26, 13.87, 7.28], [8.06, 8.73, 12.37]], "In": [[14.42, 12.52, 11.15], [0.65, 3.17, 9.58], [11.3, 6.32, 12.38], [7.31, 10.11, 1.0], [13.4, 7.16, 8.15], [14.59, 11.7, 1.19], [6.89, 9.46, 8.32]], "Te": [[7.12, 4.85, 2.64], [0.61, 2.18, 5.06], [14.95, 7.39, 14.7], [12.51, 13.62, 9.26], [4.76, 6.81, 5.99], [2.36, 2.14, 2.61], [0.79, 10.63, 9.61], [6.11, 6.67, 8.4], [2.1, 10.35, 0.89], [4.66, 12.97, 8.45], [6.49, 13.64, 3.01], [13.41, 8.35, 1.74], [8.74, 5.89, 6.67], [7.78, 10.79, 10.7], [12.9, 14.2, 4.96], [13.31, 2.26, 3.6], [3.64, 10.46, 4.66], [14.11, 11.3, 4.02], [13.18, 0.33, 14.74], [8.5, 0.45, 3.65], [10.17, 14.39, 5.87], [8.98, 0.41, 9.37], [13.55, 11.15, 13.56], [7.11, 7.56, 4.57], [9.88, 7.85, 8.5], [0.31, 15.0, 12.15], [7.96, 12.84, 0.34], [10.79, 12.59, 1.56], [7.19, 2.74, 11.14], [13.4, 4.34, 7.72], [0.38, 5.64, 11.16], [11.86, 11.17, 8.0], [3.44, 5.07, 12.06], [1.18, 0.59, 7.79], [0.6, 8.95, 3.43], [3.68, 2.91, 0.13], [0.8, 5.22, 5.84], [11.45, 3.8, 9.71], [6.97, 2.33, 1.37], [5.14, 8.97, 2.82], [2.64, 11.97, 13.54], [3.21, 12.39, 2.66], [8.81, 2.84, 14.3], [5.44, 11.32, 12.3], [4.6, 14.6, 5.06], [9.36, 9.11, 2.71], [1.94, 9.05, 12.23], [0.99, 7.87, 7.25], [11.17, 10.04, 10.46], [9.51, 11.08, 4.72], [3.84, 8.0, 10.56], [4.56, 2.23, 4.35], [10.07, 9.76, 13.64], [3.03, 2.36, 11.33], [11.91, 8.52, 6.24], [0.22, 14.42, 1.38], [5.16, 2.64, 9.2], [0.6, 11.68, 6.92], [13.47, 4.97, 2.78], [10.74, 1.78, 7.68], [6.93, 2.72, 6.79], [2.76, 4.34, 7.75], [5.88, 14.7, 14.22], [3.08, 14.44, 15.02], [4.32, 5.64, 0.8], [10.09, 13.7, 12.38], [10.97, 0.36, 1.63], [13.22, 7.96, 10.9], [6.14, 4.82, 12.8], [11.12, 4.0, 0.88], [2.48, 5.84, 2.83], [0.96, 3.26, 14.54], [13.46, 1.54, 10.71], [10.59, 7.37, 14.93], [5.56, 13.98, 11.51], [10.91, 6.02, 4.86], [3.99, 10.22, 8.39], [7.12, 11.14, 6.05], [9.56, 3.75, 3.67], [6.12, 8.44, 14.08], [7.15, 0.03, 7.25], [2.58, 14.28, 9.86], [11.01, 1.32, 12.57], [8.76, 6.57, 10.99], [12.62, 4.05, 13.43]]}}, "density": {"method": "The volume that VASP's r²SCAN+rVV10 gave after the learned potential's quench.", "known_error": "It was about 4% under the measured density in 32 chalcogenide glasses and films.", "g_per_cm3": 5.86}, "thermal_conductivity": {"method": "Calculated by the harmonic theory of Allen and Feldman, in r²SCAN+rVV10 without spin, by our plane-wave PAW DFT code. That relaxed the cell's atoms again at its volume, to 0.003 eV/Å, and found its force constants by perturbation theory, at 420 eV and Γ. They were interpolated to 4×4×4 wavevectors. The long-ranged forces of the Born charges are left out in this cell, where the filled and empty levels at that k-point, which may be a defect's, lie within 0.5 eV, and the levels there are smeared by 0.05 eV. A mode's diffusivity sums its couplings to the others by the heat flux, and we gave that sum's delta function a Gaussian's standard deviation of 0.28 meV, which is four spacings of the lower half of the modes. The modes have Bose–Einstein statistics, and the structure is frozen at every temperature. Anharmonicity, the long free paths of sound waves, any electrons' heat and a film's interfaces are left out.", "known_error": "It usually reads low, and it failed its check on changes. For about 35 chalcogenide glasses and films at room temperature, it gave a median of about 0.75 of the measured value, and 0.6 to 1.15 for eight in ten. Most bulk selenides read about 0.7, as did Ge₂Sb₂Te₅, the best-measured film, while one laboratory's films and two Te-rich glasses mostly read high. It followed the changes among bulk Ge–Ga–Se glasses, but among like tellurides it did worse than assuming none. Other temperatures are unchecked, and many such glasses soften or crystallise below 600 K.", "cautions": ["Some of these results are doubtful; see the notes after them."], "at_300_k_w_per_m_k": 0.136, "along_x_y_and_z_at_300_k_w_per_m_k": [0.137, 0.127, 0.144], "by_temperature_w_per_m_k": {"100 K": 0.129, "150 K": 0.133, "200 K": 0.135, "250 K": 0.135, "300 K": 0.136, "400 K": 0.136, "500 K": 0.137, "600 K": 0.137}, "notes_on_the_results": {"cautions": ["In this cell, some interpolated modes away from Γ are imaginary, and are left out."]}}, "run_times": ["r²SCAN+rVV10 relaxation, perturbation theory and Allen–Feldman sums in our DFT code (97 atoms): 4,738 s on 16 vCPUs (AMD EPYC)."]}